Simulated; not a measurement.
{"fragment": "Al(EtCp)(CH3)", "formula": "AlC8H12", "abbreviations": {"EtCp": "ethylcyclopentadienyl, C7H9"}, "face": "CoAl(110)", "about": "Part of a network of reactions for the thermal atomic layer deposition of CoAl on itself. The slab was cut from the crystal at rev-vdW-DF2's lattice (a = 2.839 Å), and is 6.2 Å thick, with its lowest 50% of atoms held and Al and Co outermost. It's the face that NiAl and RhAl have lowest in rev-vdW-DF2, and its surface energy is 5% above that of CoAl's own lowest, (210), at the middle of the film's range of chemical potentials. In rev-vdW-DF2's tests of this slab with Cl, CO and an adatom, a finer k-mesh than the energies' moved an energy of adsorption by up to 0.02 eV (0.8%), a wider cell (where the site was the same) by 0.006 eV (0.3%), and more held layers by 0.04 eV (1.9%), where the percentages are of those energies' mean size. The clean slab has no moment in rev-vdW-DF2, but r²SCAN+rVV10 has a magnetic state that is 41 meV an atom lower, which isn't used.", "method": "Plane-wave PAW DFT. rev-vdW-DF2 made the structures and vibrations, from starts that learned potentials proposed, and r²SCAN+rVV10, optB88-vdW and RPBE are single points on those structures. optB88-vdW is close kin to rev-vdW-DF2, so their agreement shows little, and RPBE has no dispersion, so it binds large fragments too weakly. A star marks what is adsorbed. Each fragment is alone in its cell on a clean face, where a film that grows is crowded and rough. Energies are electronic, with no zero-point energy unless they say so. The slab is Al32Co32, with its lowest 32 atoms held, in a cell of 0.91 nm² by 25 Å, with a dipole correction. Its k-mesh is 2×2 shifted for structures and 3×3 shifted for energies, which are extrapolated from a Gaussian smearing of 0.2 eV. Each energy had a search for lower electronic states. rev-vdW-DF2's also tested for a magnet, and the other methods have spin only where it found one. Free molecules and solids were relaxed in rev-vdW-DF2 too, in cells and meshes of their own, and each method has one cutoff for them and the slab. Atoms count as bonded within 1.22 times the sum of their covalent radii plus 0.1 Å, and hollows of different stacking aren't told apart. Wavenumbers are with the slab held still, so by the reduced mass the stretch of a bond to one of its atoms is too low, by up to about half where that atom is much the lighter.", "search": "The learned potential PET-MAD relaxed 112 starts, which were made by docking it at random sites. It then tried 96 changes to the lowest. Another learned potential relaxed 144 more starts. DFT relaxed 4 of the proposed structures.", "known_errors": ["Against 9 binding energies of H, O and small molecules on Ru, Rh and Ir, derived from measurements, the mean absolute error was 0.33 eV (29% of the mean size) in rev-vdW-DF2, 0.49 (43%) in r²SCAN+rVV10, 0.33 (29%) in optB88-vdW and 0.29 (25%) in RPBE. In rev-vdW-DF2, all of them were too strong. RPBE's error is mostly that of NH₃ and two alkanes, which it binds too weakly or not at all. In rev-vdW-DF2, 7 differences between them of over 0.2 eV (0.61 on average) were 25% off, and 100% had the right sign. So rev-vdW-DF2 missed our pass mark (0.2 eV and 25%, with differences under 50% off and 85% right in sign). Trends between faces are barely tested. No measured case had a halogen, a precursor or a large ligand, or was on Mo or a compound.", "In all 26 whole reactions that were checked against tabulated enthalpies (of metal halides, carbonyls and RuO₄), all four methods put the way from the gaseous precursor to the film too far uphill, by a mean 1.6 to 1.9 eV a molecule (47% to 57% of the mean size). Their spread doesn't show this error, and how it's shared among the steps is unknown.", "A random 75 early fragments were searched again, about three times as hard and from another seed. In rev-vdW-DF2 that found a state over 0.1 eV lower (3% of a mean formation energy) in 6 of them, by at most 0.8 eV. The larger ones among them had had about 50 to 65 starts on PET-MAD, where later ones have 112."], "first_starts_that_became_something_else_on_PET-MAD": {"Al(EtCp)* + CH3*": 11, "Al(CH3)* + (EtCp)*": 2}, "formation_energy_eV": {"reaction": "Al(solid) + 8 CH4(g) → Al(EtCp)(CH3)* + 10 H2(g)", "rev-vdW-DF2": 4.64, "r²SCAN+rVV10": 5.14, "optB88-vdW": 4.7, "RPBE": 7.62, "range": "2.98 eV, 54% of their mean size (0.50 eV without RPBE)", "signs": "agree"}, "in_rev-vdW-DF2": {"bonded": "Al to 2 Al and 2 Co; C to 1 Co (×2); C to 1 Al and 1 Co (×2); C to 1 Al", "bonds_to_the_slab_Å": {"Al1–Co(s)": [2.44, 2.44], "Al1–Al(s)": [2.54, 2.9], "C13–Co(s)": [2.11], "C14–Co(s)": [2.09], "C14–Al(s)": [2.47], "C16–Co(s)": [2.08], "C16–Al(s)": [2.47], "C18–Co(s)": [2.06], "C20–Al(s)": [2.23]}, "own_bonds_Å": {"Al1–C2": 1.97, "C6–C10": 1.52, "C10–C13": 1.52, "C13–C14": 1.45, "C14–C16": 1.5, "C16–C18": 1.45, "Al1–C20": 2.25, "C13–C20": 1.52, "C18–C20": 1.51}, "bader_charge_e": -0.35, "bader_charges_e": {"Al1": 1.82, "C2": -0.71, "C6": 0.01, "C10": 0.05, "C13": -0.15, "C14": -0.26, "C16": -0.26, "C18": -0.19, "C20": -0.7}, "work_function_eV": {"clean": 5.0, "with_it": 4.05}, "d_band_centre_of_the_bonded_atoms_when_clean_eV": -0.72, "largest_move_of_a_slab_atom_Å": 0.18, "wavenumbers_cm-1": "69 88 105 112 125 134 147 170 195 216 245 247 270 301 350 391 442 517 561 611 621 628 658 724 751 801 835 846 900 932 948 954 964 1013 1031 1045 1083 1151 1165 1172 1237 1251 1279 1307 1332 1339 1376 1394 1401 1422 1429 2706 2863 2869 2883 2916 2958 2987 3001 3004 3018 3026 3036", "poses_and_their_eV_above_it_on_the_structures_mesh": [["Al to 2 Al and 2 Co; C to 1 Co (×2); C to 1 Al and 1 Co (×2); C to 1 Al", 0.0], ["Al to 2 Al and 2 Co; C to 1 Co (×3); C to 1 Al and 1 Co; C to 1 Al", 0.06], ["Al to 2 Al and 2 Co; C to 1 Co (×2); C to 1 Al; C to 1 Al and 1 Co (×2)", 0.17], ["Al to 2 Al and 2 Co; C to 1 Co; C to 1 Al and 2 Co; H to 1 Co; C to 1 Al", 0.47]], "structure_Å": "Al1 0.00 0.00 1.76; C2 -0.63 0.49 3.57; H3 -0.92 -0.39 4.16; H4 -1.50 1.16 3.51; H5 0.16 1.03 4.13; C6 5.10 0.75 2.90; H7 5.27 1.54 3.65; H8 5.42 1.18 1.92; H9 5.78 -0.09 3.12; C10 3.64 0.33 2.87; H11 3.00 1.21 2.64; H12 3.35 0.03 3.90; C13 3.24 -0.83 1.96; C14 4.08 -2.01 1.83; H15 5.06 -2.06 2.32; C16 3.21 -3.22 1.80; H17 3.55 -4.14 2.30; C18 1.83 -2.78 1.86; H19 1.09 -3.41 2.36; C20 1.80 -1.29 2.13; H21 1.48 -1.11 3.18; Al(s) -1.83 1.29 -0.08; Al(s) 1.45 -1.03 -0.05; Co(s) 0.62 1.31 -0.20; Co(s) -1.03 -1.03 -0.20; Co(s) 3.93 -1.05 -0.02; Al(s) 4.79 -3.39 -0.09; Co(s) 2.30 -3.36 -0.06"}, "notes_on_the_results": {"doubts": ["It has a ring that lies on the slab, and holds its Al by only one carbon, so it's well on the way to splitting."]}, "run_times": ["a search for a fragment's poses with the learned potential PET-MAD (85 atoms): 720 s on 16 vCPUs (AMD EPYC).", "relaxations with a learned potential, and not DFT (85 atoms): 24 s on one shared H100.", "rev-vdW-DF2 relaxation of a slab, 5 runs (64 to 85 atoms): 17 to 185 s each on 16 vCPUs (AMD EPYC, Intel Xeon).", "rev-vdW-DF2 single point on a slab, with a search for lower electronic states, 4 runs (64 to 85 atoms): 11 to 768 s each on 16 vCPUs (AMD EPYC, Intel Xeon).", "r²SCAN+rVV10 single point on a slab, with a search for lower electronic states, 2 runs (64 to 85 atoms): 66 to 83 s each on 16 vCPUs (AMD EPYC).", "optB88-vdW single point on a slab, with a search for lower electronic states, 2 runs (64 to 85 atoms): 23 to 32 s each on 16 vCPUs (AMD EPYC).", "RPBE single point on a slab, with a search for lower electronic states, 2 runs (64 to 85 atoms): 18 to 56 s each on 16 vCPUs (AMD EPYC, Intel Xeon).", "rev-vdW-DF2 force constants of an adsorbate by finite differences in the DFT code, 4 runs (85 atoms): 260 to 362 s each on 16 vCPUs (AMD EPYC)."]}